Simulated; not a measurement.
{"formula": "La3HfN4", "space_group": "Pmn2_1", "property": "electric field gradients and quadrupole couplings", "method": {"name": "r²SCAN", "program": "dft", "known_error": "In our tests on 74 crystals, none a known magnet or with a U, 83 quadrupole couplings lay typically 10% from the measured ones, but small ones can be far off, and in four salts with nearly degenerate d orbitals Fe's Mössbauer splittings were mostly 1.6 to 3 times too large."}, "notes": ["The gradients are for atoms at rest. Vzz is the tensor's principal value of largest size. A coupling is the size of eQVzz/h, for the isotope's tabulated quadrupole moment Q (Stone, IAEA, INDC(NDS)-0833, 2021). A site's number counts its element's sites in the structure's order.", "Spin–orbit coupling is left out, which can move the gradients at and beside Hf. In our tests it moved some heavy elements' by next to nothing, and Bi's in Bi₂Se₃ by over half.", "The gradients are those of the magnetic state, whose order, uneven filling of the orbitals or slight distortion can give a site a gradient or an asymmetry that the structure's symmetry forbids. Where it makes a site's atoms differ, the largest is given. An NQR line leaves out the hyperfine field of that order, which would split it."], "caution": "Some of these results are doubtful; see the notes after them.", "values": {"sites": {"La1": {"Vzz_1e21_V_per_m2": -8.31, "asymmetry": 0.42, "isotope": "139La", "quadrupole_coupling_size_MHz": 41.4, "highest_NQR_line_MHz": 8.71}, "La2": {"Vzz_1e21_V_per_m2": -7.97, "asymmetry": 0.89, "isotope": "139La", "quadrupole_coupling_size_MHz": 39.7, "highest_NQR_line_MHz": 7.78}, "Hf": {"Vzz_1e21_V_per_m2": 17.3, "asymmetry": 0.11, "isotope": "177Hf", "quadrupole_coupling_size_MHz": 1410, "highest_NQR_line_MHz": 302}, "N1": {"Vzz_1e21_V_per_m2": -1.04, "asymmetry": 0.89, "Vzz_axis": "towards a neighbouring Hf", "isotope": "14N", "quadrupole_coupling_size_MHz": 0.513, "highest_NQR_line_MHz": 0.499}, "N2": {"Vzz_1e21_V_per_m2": -0.4, "asymmetry": 0.97, "Vzz_axis": "at 59° to its shortest bond (to Hf)", "isotope": "14N", "quadrupole_coupling_size_MHz": 0.198, "highest_NQR_line_MHz": 0.197}, "N3": {"Vzz_1e21_V_per_m2": -1.88, "asymmetry": 0.54, "Vzz_axis": "towards a neighbouring Hf", "isotope": "14N", "quadrupole_coupling_size_MHz": 0.928, "highest_NQR_line_MHz": 0.821}}}, "structure": {"cell": {"a": 8.047, "b": 6.905, "c": 5.696}, "sites": [["La", "2a", 0, 0.1679, 0], ["La", "4b", 0.2481, 0.6665, 0.005], ["Hf", "2a", 0, 0.8356, 0.5245], ["N", "2a", 0, 0.1331, 0.4413], ["N", "2a", 0, 0.8452, 0.8832], ["N", "4b", 0.2165, 0.6894, 0.4408]], "relaxed_in": "r²SCAN", "starting_structure": "a calculated one from the Alexandria database"}, "ground_state": {"method": "r²SCAN", "program": "dft", "energy_above_hull_meV_per_atom": 77, "magnetic_order": "ferromagnetic", "kind_of_order_is_decided_in_this_method": false}, "notes_on_the_results": {"notes": ["By Löwdin's projections, N1's p orbital along the axis of Vzz holds 1.42 electrons, and the two across it 1.39 each on average; N2's p orbital along the axis of Vzz holds 1.37 electrons, and the two across it 1.39 each on average; N3's p orbital along the axis of Vzz holds 1.43 electrons, and the two across it 1.38 each on average. These counts move charge from anions to cations, so they compare only between sites with like neighbours, and to about 0.03 electron. In our tests an imbalance of under 0.2 electron followed the gradient poorly.", "At La1, La2 and Hf, a coarser mesh of k-points may change the gradient by up to a quarter, or by 0.04 × 10²¹ V/m² where it is small.", "Where the asymmetry is near 1, Vzz's sign and axis say little.", "The remaining notes are on the crystal's structure and ground state.", "The magnetic order is undecided, since a rougher run with opposed spins, which are slight within the atomic spheres, ended near or below parallel spins and wasn't followed up. DFT often gives a metal weak moments that the real one lacks, so this one's may not be real."]}, "run_times": {"this_property": ["r²SCAN single point with electric field gradients, 2 runs (16 atoms, spin-polarised): 45 s (280 k-points) and 3.2 min (588 k-points) on 16 vCPUs.", "r²SCAN single point (16 atoms, 280 k-points, spin-polarised): 2.0 min on 16 vCPUs (Intel Xeon).", "Together these used 96 vCPU-minutes."]}}